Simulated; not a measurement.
{"material": "amorphous Al₀.₉Ga₀.₁O₁.₅ on Si", "family": "amorphous insulators on silicon, germanium and other cubic channels", "design": {"channel": "Si", "host": "Al", "guest": "Ga", "share": 0.1, "nitrogen": 0}, "what": "one periodic stack of amorphous Al₀.₉Ga₀.₁O₁.₅ and Si(001), with two interfaces", "formula": "Al49Ga5O97Si88", "method": "A stack is periodic, with two abrupt interfaces on Si(001), and has no native oxide, interlayer, hydrogen or fixed charge. The insulator has just enough extra anions to take the electrons of the faces' cut bonds. The insulator was melted and quenched between the faces by the learned potential PET-MAD, with every mass set to 25 u, under restraints that keep the channel whole, its back bonds free of anions, the anions apart and the film unpolarised. Then r²SCAN relaxed it for up to about eight steps at one k-point, with the channel's inner planes held, and lined up the two sides by the potentials at their atoms. The insulator's edges are medians over 6 cells of the glass alone, which PET-MAD quenched and r²SCAN relaxed. They are from PBE0 with 1/ε∞ of exact exchange, in one snapshot of PET-MAD's zero-point and 300 K vibrations. The channel's edges are HSE06's at r²SCAN's lattice, with the valence edge raised as spin–orbit coupling raises r²SCAN's. The code is our DFT code, but for the channel's lattice and spin–orbit shift and the glass's ε∞, which are VASP's.", "check_against_measurements": {"summary": "This method failed its check, against internal photoemission from one group on 12 channels and photoemission from seven groups on silicon. Between channels, a change in the insulator's conduction edge over the channel's valence edge was 0.68 eV off (root mean square), where 0.5 was allowed and predicting no change gives 0.70. A change of insulator was 0.69 eV off for electrons, against 0.64, and 0.87 for holes, against 0.92. Without silica, both were about twice as far off as predicting no change. Against internal photoemission, the conduction edges of insulators other than silica lay 0.5 eV too low on silicon, on average, and 0.5 eV too high on germanium. Barriers for holes were 0.7 eV too high on average, and Al₂O₃'s and HfO₂'s on silicon 0.9 to 2.3 eV too high. Nine of the alloy channels weren't compared, SiGe among them. The channel's gap, which the barrier for electrons subtracts, is unchecked, as are the density, the permittivity and the bonds.", "properties": {}}, "caveats": ["The potential feels no long-range field, and it sets where the ions near the interface end up, and so the interface's dipole. Melting eight pairs again in r²SCAN moved their mean barriers by up to 0.7 eV, and the standard errors leave that out.", "A stack has a gap if r²SCAN gives it over 0.3 eV at its one k-point. The others are averaged in, and the mean is unsound if they are the majority.", "By our own rule, a cell is partly crystallised if its cations' strongest Bragg peak is over half a perfect crystal's. Glassy ones have 0.15 to 0.4 of it, and some lie between.", "The hybrid's gaps of these glasses can miss those of real films by about 2 eV either way. Silica's is 9.9 eV against a measured 8.9 (Afanas'ev and Stesmans, 2000)."], "why_null": "On silicon, melts by this potential put the conduction edges of Al₂O₃, AlN and ZrO₂ 0.9 to 1.7 eV below those from internal photoemission, so such melts' barriers are left null where the cations are mostly Al or mostly Zr.", "against_photoemission": "This very pair wasn't compared. In the check's Al₂O₃ on Si, the insulator's conduction edge over the channel's valence edge is 1.37 eV below the median of 4 series of measurements (whose values span 0.6 eV), and the barrier for holes is 1.87 eV above the median of 6 series of measurements (whose values span 1.0 eV). This design may miss by another amount.", "this_stack": {"electron_barrier_ev": null, "hole_barrier_ev": null, "r2scan_gap_at_one_k_point_ev": 1.114}, "mean_of_all_stacks": {"electron_barrier_ev": null, "hole_barrier_ev": null, "percent_with_a_gap": 80.0}, "partly_crystallised": false, "strongest_bragg_peak_of_the_cations": 0.215, "mean_atom_of_the_channel_faces": {"bonds_to_insulator_anions": 2.0, "bonds_to_insulator_cations": 0.062, "bonds_along_the_face": 0.0, "share_with_under_four_bonds": 0.0}, "largest_force_left_ev_angstrom": 0.118, "quench_ps": 13.8, "structure_from_learned_potential": {"lattice_angstrom": [[10.88, 0.0, 0.0], [0.0, 10.88, 0.0], [0.0, 0.0, 31.545]], "sites_fractional": [["Si", 0.9777, 0.9828, 0.4356], ["Si", 0.2799, 0.2801, 0.4359], ["Si", 0.9867, 0.4689, 0.4326], ["Si", 0.2799, 0.7805, 0.4305], ["Si", 0.4924, 0.9792, 0.4389], ["Si", 0.7664, 0.2808, 0.4267], ["Si", 0.4857, 0.4867, 0.4287], ["Si", 0.77, 0.7523, 0.4257], ["Si", 0.1318, 0.3703, 0.3894], ["Si", 0.3843, 0.1269, 0.3944], ["Si", 0.1292, 0.8851, 0.3908], ["Si", 0.3756, 0.6299, 0.3875], ["Si", 0.6257, 0.3826, 0.3841], ["Si", 0.875, 0.1256, 0.39], ["Si", 0.6238, 0.8737, 0.3901], ["Si", 0.8876, 0.6162, 0.387], ["Si", 0.0033, 0.2472, 0.346], ["Si", 0.2541, 0.0088, 0.3473], ["Si", 0.007, 0.7544, 0.3461], ["Si", 0.2488, 0.5025, 0.3455], ["Si", 0.5008, 0.2479, 0.3457], ["Si", 0.7499, 0.0006, 0.3463], ["Si", 0.5025, 0.7504, 0.3448], ["Si", 0.7529, 0.5048, 0.3432], ["Si", 0.125, 0.125, 0.3018], ["Si", 0.375, 0.375, 0.3018], ["Si", 0.125, 0.625, 0.3018], ["Si", 0.375, 0.875, 0.3018], ["Si", 0.625, 0.125, 0.3018], ["Si", 0.875, 0.375, 0.3018], ["Si", 0.625, 0.625, 0.3018], ["Si", 0.875, 0.875, 0.3018], ["Si", 0.0, 0.0, 0.2587], ["Si", 0.25, 0.25, 0.2587], ["Si", 0.0, 0.5, 0.2587], ["Si", 0.25, 0.75, 0.2587], ["Si", 0.5, 0.0, 0.2587], ["Si", 0.75, 0.25, 0.2587], ["Si", 0.5, 0.5, 0.2587], ["Si", 0.75, 0.75, 0.2587], ["Si", 0.125, 0.375, 0.2156], ["Si", 0.375, 0.125, 0.2156], ["Si", 0.125, 0.875, 0.2156], ["Si", 0.375, 0.625, 0.2156], ["Si", 0.625, 0.375, 0.2156], ["Si", 0.875, 0.125, 0.2156], ["Si", 0.625, 0.875, 0.2156], ["Si", 0.875, 0.625, 0.2156], ["Si", 0.0, 0.25, 0.1724], ["Si", 0.25, 0.0, 0.1724], ["Si", 0.0, 0.75, 0.1724], ["Si", 0.25, 0.5, 0.1724], ["Si", 0.5, 0.25, 0.1724], ["Si", 0.75, 0.0, 0.1724], ["Si", 0.5, 0.75, 0.1724], ["Si", 0.75, 0.5, 0.1724], ["Si", 0.125, 0.125, 0.1293], ["Si", 0.375, 0.375, 0.1293], ["Si", 0.125, 0.625, 0.1293], ["Si", 0.375, 0.875, 0.1293], ["Si", 0.625, 0.125, 0.1293], ["Si", 0.875, 0.375, 0.1293], ["Si", 0.625, 0.625, 0.1293], ["Si", 0.875, 0.875, 0.1293], ["Si", 0.0026, 0.9987, 0.0842], ["Si", 0.2489, 0.2531, 0.0851], ["Si", 0.0024, 0.497, 0.0866], ["Si", 0.2476, 0.7543, 0.0842], ["Si", 0.4979, 0.0048, 0.0892], ["Si", 0.748, 0.2524, 0.0868], ["Si", 0.4963, 0.503, 0.0837], ["Si", 0.7507, 0.7503, 0.0866], ["Si", 0.1167, 0.3678, 0.0406], ["Si", 0.3914, 0.1392, 0.0449], ["Si", 0.1334, 0.8865, 0.0367], ["Si", 0.3688, 0.6282, 0.0392], ["Si", 0.6282, 0.378, 0.0417], ["Si", 0.8745, 0.1287, 0.0445], ["Si", 0.6208, 0.8802, 0.0482], ["Si", 0.883, 0.6295, 0.0448], ["Si", 0.9621, 0.2665, 0.9946], ["Si", 0.2856, 0.0192, 0.9977], ["Si", 0.0308, 0.7212, 0.0], ["Si", 0.2303, 0.5019, 0.9984], ["Si", 0.5428, 0.2265, 0.996], ["Si", 0.736, 0.0115, 0.0062], ["Si", 0.4719, 0.7946, 0.0045], ["Si", 0.7738, 0.4897, 0.0036], ["Ga", 0.3535, 0.0868, 0.6704], ["O", 0.7408, 0.2016, 0.896], ["O", 0.8098, 0.739, 0.6744], ["Al", 0.275, 0.8749, 0.8622], ["Al", 0.0798, 0.758, 0.8297], ["O", 0.3847, 0.3853, 0.446], ["Al", 0.4515, 0.3169, 0.6725], ["Al", 0.8607, 0.8824, 0.6926], ["O", 0.7272, 0.6323, 0.7498], ["Al", 0.8817, 0.5061, 0.6037], ["O", 0.0353, 0.6452, 0.7067], ["Al", 0.3428, 0.0007, 0.5852], ["O", 0.0206, 0.4511, 0.6307], ["O", 0.7081, 0.5684, 0.8411], ["Al", 0.4276, 0.611, 0.6535], ["Al", 0.0721, 0.026, 0.6273], ["O", 0.8763, 0.8594, 0.4446], ["O", 0.6497, 0.8323, 0.6175], ["Al", 0.449, 0.2382, 0.5751], ["O", 0.2833, 0.2912, 0.8866], ["O", 0.9979, 0.0152, 0.4848], ["O", 0.7665, 0.7597, 0.9055], ["O", 0.2155, 0.0275, 0.8625], ["Al", 0.8902, 0.1541, 0.9036], ["O", 0.2398, 0.0274, 0.6305], ["Al", 0.8607, 0.329, 0.7403], ["O", 0.9635, 0.9832, 0.6677], ["O", 0.9725, 0.2069, 0.948], ["Al", 0.7245, 0.6826, 0.63], ["Al", 0.1406, 0.6775, 0.921], ["Al", 0.7921, 0.701, 0.853], ["O", 0.6408, 0.1153, 0.9864], ["O", 0.8744, 0.3741, 0.4442], ["O", 0.7205, 0.5582, 0.9626], ["Al", 0.8647, 0.9033, 0.7885], ["Al", 0.3258, 0.1562, 0.8527], ["O", 0.006, 0.1791, 0.6336], ["O", 0.0407, 0.1803, 0.5492], ["Ga", 0.528, 0.8329, 0.5734], ["O", 0.857, 0.6677, 0.5925], ["O", 0.8675, 0.349, 0.5826], ["O", 0.2678, 0.1211, 0.9599], ["Al", 0.8616, 0.1215, 0.6603], ["Ga", 0.4532, 0.8764, 0.7095], ["Al", 0.6324, 0.6232, 0.5073], ["Al", 0.8628, 0.6504, 0.7211], ["O", 0.4726, 0.1421, 0.8719], ["O", 0.9744, 0.2578, 0.7673], ["O", 0.3046, 0.1718, 0.7993], ["O", 0.1276, 0.5432, 0.8871], ["O", 0.7542, 0.7031, 0.4771], ["O", 0.1273, 0.3946, 0.8273], ["O", 0.5093, 0.0014, 0.5886], ["Al", 0.9645, 0.798, 0.5748], ["O", 0.165, 0.4523, 0.7185], ["O", 0.6793, 0.5209, 0.5465], ["O", 0.2928, 0.6773, 0.9363], ["O", 0.4188, 0.7338, 0.6864], ["Al", 0.586, 0.2375, 0.8897], ["Al", 0.879, 0.8612, 0.9297], ["O", 0.2828, 0.407, 0.9632], ["Al", 0.5814, 0.4748, 0.5853], ["Al", 0.2322, 0.7205, 0.587], ["Al", 0.3524, 0.6544, 0.8056], ["O", 0.6427, 0.3428, 0.613], ["O", 0.5504, 0.741, 0.5296], ["O", 0.2977, 0.6018, 0.7564], ["Al", 0.3783, 0.1371, 0.7539], ["O", 0.0454, 0.5149, 0.4765], ["Al", 0.1894, 0.2192, 0.5333], ["O", 0.7416, 0.1159, 0.62], ["O", 0.9351, 0.9875, 0.9004], ["O", 0.8979, 0.8196, 0.7422], ["O", 0.7744, 0.5156, 0.646], ["Ga", 0.2776, 0.478, 0.5765], ["Al", 0.7203, 0.3701, 0.662], ["Al", 0.0353, 0.4888, 0.6849], ["O", 0.8024, 0.9264, 0.9715], ["O", 0.547, 0.1495, 0.7549], ["O", 0.9476, 0.6705, 0.855], ["O", 0.8709, 0.3849, 0.9885], ["O", 0.9006, 0.4069, 0.838], ["O", 0.9999, 0.7301, 0.5214], ["Al", 0.1372, 0.597, 0.7468], ["O", 0.998, 0.7598, 0.9495], ["Al", 0.7357, 0.2344, 0.5776], ["Al", 0.5785, 0.3134, 0.7527], ["O", 0.5601, 0.0193, 0.4827], ["O", 0.2509, 0.7798, 0.8158], ["Al", 0.5371, 0.5412, 0.8492], ["O", 0.338, 0.9979, 0.7253], ["Al", 0.1177, 0.6359, 0.5012], ["O", 0.2117, 0.7194, 0.4695], ["O", 0.0154, 0.9649, 0.5806], ["O", 0.7245, 0.349, 0.7755], ["Al", 0.2407, 0.4366, 0.8649], ["Al", 0.6534, 0.1335, 0.5051], ["Al", 0.656, 0.6696, 0.9331], ["O", 0.6845, 0.2307, 0.4644], ["O", 0.4265, 0.2155, 0.6304], ["O", 0.7943, 0.1322, 0.5357], ["O", 0.3227, 0.1407, 0.5555], ["O", 0.7506, 0.8075, 0.814], ["O", 0.2222, 0.2416, 0.481], ["O", 0.5969, 0.3371, 0.6966], ["O", 0.2123, 0.605, 0.5453], ["O", 0.3066, 0.6021, 0.6168], ["O", 0.0926, 0.7599, 0.606], ["Al", 0.0205, 0.5235, 0.8419], ["Al", 0.8722, 0.8007, 0.4985], ["O", 0.7947, 0.0397, 0.7761], ["O", 0.9928, 0.1669, 0.8565], ["Al", 0.4271, 0.7287, 0.9161], ["O", 0.4946, 0.2649, 0.9469], ["O", 0.5393, 0.6189, 0.8984], ["O", 0.5144, 0.6639, 0.806], ["O", 0.4323, 0.4057, 0.5724], ["O", 0.8995, 0.4734, 0.7181], ["O", 0.0741, 0.6204, 0.7967], ["Al", 0.3253, 0.2647, 0.9407], ["O", 0.3777, 0.902, 0.9867], ["O", 0.8444, 0.8907, 0.5416], ["O", 0.1352, 0.8045, 0.8825], ["O", 0.5393, 0.7565, 0.9592], ["O", 0.5794, 0.8707, 0.7498], ["Al", 0.3295, 0.455, 0.7317], ["O", 0.5872, 0.2167, 0.5482], ["O", 0.3626, 0.5307, 0.8449], ["O", 0.1768, 0.3447, 0.5724], ["O", 0.7413, 0.9996, 0.6884], ["O", 0.3965, 0.4676, 0.6793], ["O", 0.3504, 0.2288, 0.7062], ["O", 0.0048, 0.9044, 0.819], ["O", 0.5651, 0.6006, 0.6225], ["O", 0.3416, 0.8398, 0.5778], ["O", 0.1185, 0.6024, 0.9811], ["Al", 0.9366, 0.0454, 0.5372], ["Al", 0.0504, 0.0123, 0.8598], ["Al", 0.7409, 0.4125, 0.8286], ["Ga", 0.6618, 0.0254, 0.7435], ["Al", 0.6395, 0.7348, 0.7777], ["O", 0.5055, 1.0, 0.6709], ["O", 0.3824, 0.8793, 0.4487], ["O", 0.5963, 0.3778, 0.8558], ["O", 0.4433, 0.3897, 0.7633], ["Al", 0.023, 0.2953, 0.5934], ["O", 0.5541, 0.5516, 0.4671], ["Al", 0.0081, 0.2864, 0.8187], ["O", 0.8218, 0.2606, 0.6888], ["O", 0.4159, 0.846, 0.8811], ["Al", 0.6297, 0.9932, 0.6334]]}, "structure_after_r2scan": {"lattice_angstrom": [[10.88, 0.0, 0.0], [0.0, 10.88, 0.0], [0.0, 0.0, 31.545]], "sites_fractional": [["Si", 0.9736, 0.9798, 0.4351], ["Si", 0.2763, 0.2775, 0.4353], ["Si", 0.9842, 0.4683, 0.431], ["Si", 0.276, 0.7797, 0.4301], ["Si", 0.4906, 0.977, 0.437], ["Si", 0.7638, 0.2795, 0.4267], ["Si", 0.4811, 0.485, 0.4279], ["Si", 0.7664, 0.7499, 0.4249], ["Si", 0.1294, 0.368, 0.389], ["Si", 0.3827, 0.126, 0.3943], ["Si", 0.1266, 0.8847, 0.3907], ["Si", 0.3713, 0.6285, 0.3877], ["Si", 0.623, 0.3813, 0.3845], ["Si", 0.8713, 0.1236, 0.3904], ["Si", 0.6213, 0.8711, 0.3893], ["Si", 0.8846, 0.6151, 0.3863], ["Si", 0.0009, 0.2451, 0.3458], ["Si", 0.2533, 0.0077, 0.347], ["Si", 0.0052, 0.7536, 0.3458], ["Si", 0.2472, 0.5004, 0.3451], ["Si", 0.4994, 0.2472, 0.3454], ["Si", 0.7486, 0.9986, 0.3459], ["Si", 0.4994, 0.7474, 0.3445], ["Si", 0.7504, 0.5024, 0.3429], ["Si", 0.125, 0.125, 0.3018], ["Si", 0.375, 0.375, 0.3018], ["Si", 0.125, 0.625, 0.3018], ["Si", 0.375, 0.875, 0.3018], ["Si", 0.625, 0.125, 0.3018], ["Si", 0.875, 0.375, 0.3018], ["Si", 0.625, 0.625, 0.3018], ["Si", 0.875, 0.875, 0.3018], ["Si", 0.0, 0.0, 0.2587], ["Si", 0.25, 0.25, 0.2587], ["Si", 0.0, 0.5, 0.2587], ["Si", 0.25, 0.75, 0.2587], ["Si", 0.5, 0.0, 0.2587], ["Si", 0.75, 0.25, 0.2587], ["Si", 0.5, 0.5, 0.2587], ["Si", 0.75, 0.75, 0.2587], ["Si", 0.125, 0.375, 0.2156], ["Si", 0.375, 0.125, 0.2156], ["Si", 0.125, 0.875, 0.2156], ["Si", 0.375, 0.625, 0.2156], ["Si", 0.625, 0.375, 0.2156], ["Si", 0.875, 0.125, 0.2156], ["Si", 0.625, 0.875, 0.2156], ["Si", 0.875, 0.625, 0.2156], ["Si", 0.0, 0.25, 0.1724], ["Si", 0.25, 0.0, 0.1724], ["Si", 0.0, 0.75, 0.1724], ["Si", 0.25, 0.5, 0.1724], ["Si", 0.5, 0.25, 0.1724], ["Si", 0.75, 0.0, 0.1724], ["Si", 0.5, 0.75, 0.1724], ["Si", 0.75, 0.5, 0.1724], ["Si", 0.125, 0.125, 0.1293], ["Si", 0.375, 0.375, 0.1293], ["Si", 0.125, 0.625, 0.1293], ["Si", 0.375, 0.875, 0.1293], ["Si", 0.625, 0.125, 0.1293], ["Si", 0.875, 0.375, 0.1293], ["Si", 0.625, 0.625, 0.1293], ["Si", 0.875, 0.875, 0.1293], ["Si", 0.0025, 0.9977, 0.0842], ["Si", 0.2485, 0.2526, 0.0852], ["Si", 0.002, 0.4959, 0.0865], ["Si", 0.2478, 0.7531, 0.084], ["Si", 0.4981, 0.0041, 0.0893], ["Si", 0.7484, 0.2509, 0.0867], ["Si", 0.4966, 0.5018, 0.0837], ["Si", 0.7508, 0.7491, 0.0868], ["Si", 0.1141, 0.3643, 0.0405], ["Si", 0.3887, 0.1367, 0.0449], ["Si", 0.1317, 0.8835, 0.0363], ["Si", 0.3682, 0.6257, 0.0388], ["Si", 0.6262, 0.3745, 0.0414], ["Si", 0.8729, 0.1252, 0.0442], ["Si", 0.6191, 0.8771, 0.0483], ["Si", 0.8795, 0.6255, 0.0444], ["Si", 0.9599, 0.2621, 0.9946], ["Si", 0.2835, 0.0146, 0.9983], ["Si", 0.0286, 0.7166, 0.0005], ["Si", 0.2287, 0.4982, 0.999], ["Si", 0.5402, 0.2218, 0.9963], ["Si", 0.7321, 0.0085, 0.0065], ["Si", 0.4701, 0.7927, 0.0046], ["Si", 0.7727, 0.4839, 0.0032], ["Ga", 0.3449, 0.0793, 0.6716], ["O", 0.7372, 0.196, 0.8949], ["O", 0.8013, 0.7327, 0.6743], ["Al", 0.2685, 0.8662, 0.8621], ["Al", 0.0713, 0.749, 0.8301], ["O", 0.38, 0.384, 0.4454], ["Al", 0.4431, 0.3103, 0.6729], ["Al", 0.8511, 0.8753, 0.6932], ["O", 0.7152, 0.6261, 0.7484], ["Al", 0.8741, 0.4995, 0.6043], ["O", 0.0254, 0.6368, 0.7072], ["Al", 0.3324, 0.995, 0.5858], ["O", 0.0123, 0.4439, 0.6313], ["O", 0.7018, 0.5589, 0.8409], ["Al", 0.4194, 0.6044, 0.6544], ["Al", 0.0621, 0.0192, 0.6279], ["O", 0.8741, 0.855, 0.444], ["O", 0.6409, 0.8264, 0.6177], ["Al", 0.4413, 0.2302, 0.5757], ["O", 0.2776, 0.2831, 0.8875], ["O", 0.9918, 0.0106, 0.4849], ["O", 0.7607, 0.7522, 0.9058], ["O", 0.2098, 0.0189, 0.8623], ["Al", 0.8859, 0.1462, 0.9039], ["O", 0.2303, 0.0214, 0.6315], ["Al", 0.8523, 0.3213, 0.7411], ["O", 0.9532, 0.9761, 0.668], ["O", 0.9695, 0.2002, 0.9479], ["Al", 0.7163, 0.6764, 0.6299], ["Al", 0.1341, 0.6733, 0.9213], ["Al", 0.7849, 0.6916, 0.8538], ["O", 0.6379, 0.1115, 0.9855], ["O", 0.8722, 0.3738, 0.4431], ["O", 0.7168, 0.5498, 0.9619], ["Al", 0.8566, 0.8943, 0.7893], ["Al", 0.3201, 0.1486, 0.8539], ["O", 0.9951, 0.1715, 0.6335], ["O", 0.0332, 0.1741, 0.5493], ["Ga", 0.5194, 0.8294, 0.5735], ["O", 0.8493, 0.6606, 0.5926], ["O", 0.8588, 0.3423, 0.5832], ["O", 0.2641, 0.1156, 0.96], ["Al", 0.8514, 0.1142, 0.6611], ["Ga", 0.4432, 0.8696, 0.711], ["Al", 0.6258, 0.6203, 0.507], ["Al", 0.8529, 0.6433, 0.7211], ["O", 0.4687, 0.1341, 0.8713], ["O", 0.9666, 0.2512, 0.768], ["O", 0.2978, 0.1658, 0.8005], ["O", 0.1217, 0.5385, 0.8871], ["O", 0.7484, 0.7005, 0.4763], ["O", 0.1211, 0.3862, 0.8285], ["O", 0.4987, 0.9969, 0.5896], ["Al", 0.9572, 0.7911, 0.5747], ["O", 0.1563, 0.4449, 0.7189], ["O", 0.6684, 0.5169, 0.5467], ["O", 0.2875, 0.6789, 0.9341], ["O", 0.4094, 0.7283, 0.6868], ["Al", 0.5805, 0.2288, 0.8908], ["Al", 0.8723, 0.854, 0.9305], ["O", 0.2801, 0.4055, 0.9625], ["Al", 0.5726, 0.4684, 0.5856], ["Al", 0.2246, 0.714, 0.5874], ["Al", 0.3449, 0.645, 0.8065], ["O", 0.6346, 0.3365, 0.6136], ["O", 0.5439, 0.7382, 0.5298], ["O", 0.289, 0.5928, 0.7573], ["Al", 0.3698, 0.1315, 0.755], ["O", 0.0444, 0.5144, 0.4748], ["Al", 0.181, 0.2146, 0.5328], ["O", 0.7315, 0.1089, 0.6207], ["O", 0.9275, 0.9791, 0.9004], ["O", 0.8881, 0.8121, 0.7426], ["O", 0.7664, 0.509, 0.6463], ["Ga", 0.2692, 0.472, 0.5767], ["Al", 0.7119, 0.3642, 0.6628], ["Al", 0.0259, 0.4809, 0.6856], ["O", 0.796, 0.9226, 0.9712], ["O", 0.5389, 0.1431, 0.7551], ["O", 0.9405, 0.6616, 0.8552], ["O", 0.87, 0.3808, 0.9869], ["O", 0.8942, 0.3976, 0.8384], ["O", 0.9953, 0.7258, 0.5212], ["Al", 0.1289, 0.5901, 0.747], ["O", 0.993, 0.7541, 0.9497], ["Al", 0.727, 0.2275, 0.5782], ["Al", 0.5705, 0.307, 0.7534], ["O", 0.5581, 0.0179, 0.481], ["O", 0.2424, 0.7696, 0.8162], ["Al", 0.5306, 0.533, 0.8499], ["O", 0.3295, 0.9918, 0.7266], ["Al", 0.1148, 0.6341, 0.5005], ["O", 0.2092, 0.721, 0.47], ["O", 0.0085, 0.9583, 0.5807], ["O", 0.7165, 0.3411, 0.7763], ["Al", 0.234, 0.4288, 0.8664], ["Al", 0.6488, 0.1313, 0.5047], ["Al", 0.6505, 0.6623, 0.9337], ["O", 0.6836, 0.2324, 0.4655], ["O", 0.4174, 0.2086, 0.631], ["O", 0.7873, 0.1257, 0.5367], ["O", 0.3133, 0.135, 0.5562], ["O", 0.7434, 0.7966, 0.8143], ["O", 0.2181, 0.2387, 0.4808], ["O", 0.5884, 0.3306, 0.6972], ["O", 0.2067, 0.5997, 0.5452], ["O", 0.2997, 0.5957, 0.617], ["O", 0.0845, 0.7519, 0.6061], ["Al", 0.0136, 0.5147, 0.8426], ["Al", 0.8675, 0.7965, 0.4982], ["O", 0.7863, 0.0307, 0.7771], ["O", 0.9885, 0.1562, 0.8567], ["Al", 0.4244, 0.7266, 0.9157], ["O", 0.4909, 0.259, 0.9468], ["O", 0.5344, 0.6139, 0.8983], ["O", 0.5067, 0.6544, 0.8063], ["O", 0.4236, 0.398, 0.5731], ["O", 0.8893, 0.4651, 0.7183], ["O", 0.0647, 0.6116, 0.7968], ["Al", 0.3207, 0.2602, 0.942], ["O", 0.3774, 0.9, 0.9857], ["O", 0.8382, 0.8842, 0.5417], ["O", 0.1258, 0.8013, 0.8823], ["O", 0.5358, 0.7525, 0.9589], ["O", 0.5701, 0.8634, 0.751], ["Al", 0.3203, 0.4472, 0.7324], ["O", 0.5796, 0.2105, 0.5484], ["O", 0.3561, 0.5212, 0.8454], ["O", 0.1666, 0.34, 0.5721], ["O", 0.7318, 0.9927, 0.6895], ["O", 0.3873, 0.4607, 0.68], ["O", 0.3431, 0.2216, 0.7067], ["O", 0.9973, 0.8958, 0.8189], ["O", 0.557, 0.5931, 0.6235], ["O", 0.3323, 0.8346, 0.5779], ["O", 0.1176, 0.5994, 0.9809], ["Al", 0.9296, 0.0392, 0.5373], ["Al", 0.0448, 0.0004, 0.8609], ["Al", 0.7339, 0.402, 0.83], ["Ga", 0.6526, 0.0175, 0.745], ["Al", 0.6306, 0.7265, 0.7782], ["O", 0.4957, 0.9914, 0.6715], ["O", 0.3803, 0.8779, 0.4473], ["O", 0.5887, 0.3695, 0.8565], ["O", 0.4346, 0.3818, 0.7634], ["Al", 0.0143, 0.2878, 0.5935], ["O", 0.5485, 0.55, 0.4667], ["Al", 0.0028, 0.2772, 0.8195], ["O", 0.8129, 0.2535, 0.6894], ["O", 0.4122, 0.8394, 0.8788], ["Al", 0.6198, 0.9866, 0.6341]]}, "definitions": "The barrier for holes is the channel's valence edge less the insulator's, and that for electrons is the insulator's conduction edge less the channel's. By our own rule, the glass's valence edge passes over one filled level for every 20 anions, which in oxides usually puts it 0.2 to 0.7 eV under the highest, and with nitrogen can put it further. Its conduction edge passes over up to as many empty levels that are spread over fewer than ten atoms.", "run_times": ["r²SCAN and HSE06 on the channel's crystal in our DFT code (8 atoms): 26 s on 16 vCPUs (Intel Xeon).", "melt, quench and vibrations of the glass with PET-MAD, 6 runs (125 atoms): 2,882 to 3,469 s each on 4 vCPUs (AMD EPYC).", "r²SCAN relaxation of the glass in our DFT code, 6 runs (125 atoms): 82 to 259 s each on 16 vCPUs (AMD EPYC).", "levels of the glass in our DFT code, once with HSE06 and twice with dielectric-dependent PBE0, 6 runs (125 atoms): 186 to 327 s each on 16 vCPUs (AMD EPYC).", "melt and quench of the insulator on the channel with PET-MAD, 10 runs (239 atoms): 1,036 to 1,414 s each on 16 vCPUs (AMD EPYC).", "r²SCAN relaxation of the stack in our DFT code, 10 runs (239 atoms): 105 to 224 s each on 16 vCPUs (Intel Xeon)."]}